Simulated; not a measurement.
{"formula": "Y4NiSeS2", "space_group": "P2/m", "property": "band gap", "method": {"name": "HSE06, without phonons or spin–orbit coupling", "program": "dft", "known_error": "In our tests HSE06 closed several narrow gaps, of up to 0.3 eV, and an optical one of 0.75 eV. A zero can also be false where the real crystal has a lower symmetry."}, "notes": ["The calculation keeps the crystal's symmetry, so it could miss a gap that needs orbitals or charges to order, or atoms to pair."], "structure": {"cell": {"a": 6.933, "b": 3.888, "c": 6.97, "beta": 108.88}, "sites": [["Y", "2m", 0.2538, 0, 0.7637], ["Y", "2n", 0.2392, 0.5, 0.232], ["Ni", "1a", 0, 0, 0], ["Se", "1f", 0, 0.5, 0.5], ["S", "1e", 0.5, 0.5, 0], ["S", "1g", 0.5, 0, 0.5]], "relaxed_in": "r²SCAN", "starting_structure": "a calculated one from the Alexandria database"}, "values": {"band_gap_eV": 0.0}, "ground_state": {"method": "r²SCAN", "program": "dft", "energy_above_hull_meV_per_atom": 60, "band_gap_eV": 0.0, "magnetic_order": "none"}, "run_times": {"this_property": ["HSE06 single point with band energies (8 atoms, 80 k-points, bands at 12 k-points): 37 s on 16 vCPUs (Intel Xeon).", "HSE06 single point (8 atoms, 80 k-points): 15 s on 16 vCPUs (AMD EPYC).", "Together these used 14 vCPU-minutes."]}}